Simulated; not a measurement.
{"material": "amorphous SiO₂/largely crystalline HfO₂ with an oxide layer of 75% P and 25% In", "family": "dipole layers between amorphous silica and largely crystalline hafnia", "design": {"dopant": "P", "codopant": "In", "share": 25}, "added_cations_1e14_per_cm2": {"In": 1.81, "P": 5.44}, "method": "Learned potentials made this structure. NEP89 quenched the two films, and PET-MAD relaxed them, and then, with every mass set to 25 u, melted the middle of the stack at 5000 K, held it at 3200 K for 4.5 ps, cooled it to 1400 K in 9 ps and then to 100 K, and relaxed it. r²SCAN at 500 eV (PAW, Γ point, dipole correction) then relaxed it for up to 12 steps, towards 0.12 eV/Å. Atoms tagged 0 stayed where the potentials put them, and those tagged 2 moved as one body. The undoped stacks' and crystalline oxides' values were calculated beforehand in the DFT code, with the same PAW files. A threshold shift is the vacuum step of a blank, which is the same stack with a layer of HfO₂, less this stack's. In trials with P alone, no chain of bonds joined the silica to the hafnia in 3 of 16 cells. The shift of such a cell is that of two separate faces with the oxide between them, and not of a bonded gate stack.", "check_against_measurements": "This method missed its check: for six elements, differences between mean shifts were 0.32 V off, where 0.25 was allowed and predicting no change gives 0.44. That supports a large change's direction, and not its size. The other quantities are unchecked. No measured shift was compared for In. No measured shift was compared for P.", "limits": "There is no silicon channel, gate metal or fixed charge, and the layer was put at the interface by hand. The potentials have no explicit long-range electrostatics. PET-MAD's energies favour large dipoles more than r²SCAN's do, so it probably exaggerates differences between layers. The slab's free faces can set its gap. The melt's height is fixed by an assumed volume for each oxide, which the added thickness mostly repeats.", "note": "This is one small glass. Its step scatters from glass to glass by 0.6 to 1.2 V, depending on the layer, so only the mean of many is a prediction. A state's shares are as the DFT code divides it among the atoms, and another division would give other shares.", "zero_of_the_shifts": "The blank only adds HfO₂ to HfO₂, which should shift nothing, yet its vacuum step lies 0.26 ± 0.05 V from that of the stack with no layer, for an unknown cause. So the zero of these shifts is unsure by about that much, and those from the blank were mostly more negative than the measured ones.", "threshold_shift_of_all_cells_V": {"mean": -0.354, "standard_error": 0.098, "cells": 124, "mean_from_the_stack_with_no_layer": -0.081}, "r2SCAN": {"vacuum_step_hafnia_less_silica_eV": -2.802, "slab_gap_eV": 2.96, "highest_filled_state_shares": {"O": 0.95, "Si": 0.05, "Hf": 0.0, "P": 0.0, "In": 0.0}, "lowest_empty_state_shares": {"O": 0.39, "Si": 0.0, "Hf": 0.61, "P": 0.0, "In": 0.0}, "threshold_shift_V": 1.184, "largest_force_left_eV_per_angstrom": 0.046, "dopants": {"In": {"effective_coordination_number": 4.32, "oxygen_bond_angstrom": 2.075, "share_of_its_oxygens_on_Si": 0.4, "share_of_its_oxygens_on_Hf": 0.1}, "P": {"effective_coordination_number": 3.91, "oxygen_bond_angstrom": 1.536, "share_of_its_oxygens_on_Si": 0.18, "share_of_its_oxygens_on_Hf": 0.5}}, "Si_O_Si_bridges": 45, "oxygens_on_one_Si": 7, "O_O_bonds": 0}, "structure_from_the_learned_potentials": {"cell_angstrom": [10.5, 10.5, 30.0], "elements": "O O O O O O Si Si O Si Si O Si Si O O O Si O O O O O Si O Si O O O O O O Si O O Si Si Si O Si O O O O Si O O O Si O O Si Si Si O Si O O O Si O Si O O O Si O O O Si O O O Hf O Hf O O Hf O O O O O Hf Hf O O O O O O Hf O Hf O O O O Hf O O O O O O Hf Hf Hf Hf O O Hf O O O Hf Hf O O O Hf O O O Hf Hf Hf O Hf O O O Hf Hf O O Hf O O O O O Hf O P O O O O O O P O O O O In In P O P O P O O O O P O", "tags": "01001011010111000000111110000110010111011001010100001110001000111111111121122112221212221211211211112221111212112222212221212222212112111211211111111111111111111111111111", "positions_angstrom": [[6.141, 8.973, 7.337], [9.352, 3.751, 13.005], [9.391, 1.949, 9.097], [10.166, 5.298, 6.291], [0.656, 7.656, 9.948], [6.963, 2.756, 8.449], [8.354, 3.203, 9.172], [0.237, 9.998, 12.91], [1.742, 6.793, 5.519], [4.422, 10.142, 10.574], [8.683, 5.002, 6.897], [8.455, 0.538, 11.078], [7.949, 3.654, 12.255], [4.991, 9.705, 15.383], [5.403, 3.307, 6.492], [3.148, 7.397, 7.696], [1.824, 9.548, 8.02], [3.17, 6.574, 6.291], [3.683, 3.306, 8.469], [4.172, 9.455, 9.086], [4.982, 8.869, 11.452], [7.122, 2.272, 12.579], [8.814, 6.853, 11.131], [3.72, 3.629, 10.076], [3.142, 0.275, 11.264], [0.199, 6.823, 6.041], [8.494, 9.266, 6.613], [4.538, 7.1, 5.562], [6.724, 8.22, 5.042], [2.849, 2.57, 10.805], [8.28, 4.867, 16.125], [7.877, 6.436, 6.675], [0.592, 8.653, 8.607], [1.245, 3.025, 12.441], [10.077, 9.801, 9.09], [9.019, 0.427, 9.553], [10.427, 7.153, 11.343], [5.901, 8.847, 12.754], [7.638, 0.006, 8.851], [7.368, 6.467, 11.748], [6.77, 10.242, 12.901], [3.407, 5.007, 6.542], [8.854, 4.558, 8.47], [0.469, 5.715, 11.938], [5.357, 8.448, 5.98], [7.22, 5.072, 12.571], [4.016, 9.436, 6.322], [0.814, 0.572, 11.839], [8.147, 7.855, 5.831], [7.968, 3.675, 6.211], [6.979, 1.038, 6.504], [7.304, 10.127, 7.324], [2.125, 1.6, 11.923], [5.198, 5.374, 9.991], [5.717, 0.71, 10.718], [4.506, 4.257, 7.458], [0.11, 7.644, 7.443], [5.345, 5.358, 8.372], [6.247, 6.425, 10.568], [3.329, 9.028, 7.77], [9.567, 7.525, 5.063], [6.842, 2.643, 6.839], [8.165, 3.624, 10.677], [9.545, 0.22, 13.667], [4.985, 8.782, 14.076], [6.991, 0.875, 11.722], [5.323, 3.801, 10.525], [1.482, 9.841, 14.082], [3.55, 5.303, 10.246], [0.4, 4.31, 12.892], [0.037, 8.47, 12.353], [0.783, 4.788, 14.381], [10.341, 3.559, 24.957], [3.173, 9.388, 19.629], [6.771, 7.688, 20.956], [10.339, 10.249, 23.431], [5.09, 9.131, 23.144], [6.93, 5.146, 21.212], [5.108, 6.514, 20.847], [5.089, 6.409, 22.945], [5.09, 3.88, 23.135], [6.837, 3.56, 24.954], [10.215, 2.648, 21.233], [8.589, 9.134, 23.138], [5.082, 1.237, 20.837], [6.839, 4.998, 23.425], [10.342, 6.365, 24.896], [10.337, 1.116, 24.908], [1.499, 3.09, 19.447], [1.588, 9.13, 23.14], [10.377, 5.763, 21.102], [3.252, 5.258, 21.287], [1.588, 7.657, 24.528], [3.297, 10.496, 21.315], [3.42, 3.82, 19.464], [8.59, 3.884, 23.142], [1.556, 1.268, 15.737], [1.245, 8.423, 20.073], [5.071, 2.547, 19.264], [6.982, 9.224, 19.632], [5.097, 1.158, 22.947], [8.589, 6.412, 22.942], [3.336, 8.805, 24.959], [8.42, 0.128, 19.454], [2.723, 8.209, 17.912], [3.501, 10.378, 15.484], [6.628, 3.81, 19.507], [1.589, 2.41, 24.533], [8.514, 6.473, 20.746], [5.089, 7.658, 24.531], [2.341, 5.908, 18.928], [10.088, 9.268, 17.375], [10.342, 4.996, 23.425], [3.34, 6.363, 24.9], [1.594, 6.407, 22.942], [10.338, 8.807, 24.955], [3.339, 10.244, 23.43], [10.305, 9.716, 19.327], [6.839, 6.366, 24.899], [6.84, 8.808, 24.957], [8.59, 1.164, 22.947], [1.453, 1.686, 20.917], [1.591, 3.877, 23.138], [1.605, 6.338, 16.568], [3.341, 3.557, 24.955], [3.34, 4.995, 23.425], [8.588, 7.662, 24.527], [5.091, 2.412, 24.529], [3.342, 1.115, 24.9], [8.655, 1.528, 20.92], [1.585, 1.157, 22.95], [10.349, 3.328, 17.125], [7.665, 8.682, 17.745], [6.84, 10.25, 23.432], [1.591, 2.132, 17.605], [10.413, 0.112, 21.212], [5.042, 5.112, 19.457], [8.59, 2.411, 24.534], [3.564, 7.785, 20.818], [8.457, 1.719, 16.472], [6.844, 1.117, 24.907], [3.111, 3.298, 17.541], [3.367, 2.502, 21.064], [1.715, 6.63, 20.856], [8.546, 8.75, 15.436], [9.248, 2.277, 17.61], [5.445, 7.598, 18.804], [5.055, 8.572, 16.595], [9.39, 6.956, 16.998], [10.229, 1.261, 18.258], [7.832, 5.554, 18.688], [6.933, 7.631, 12.776], [8.916, 8.393, 16.861], [4.052, 6.324, 17.101], [1.86, 0.432, 19.082], [6.77, 10.442, 21.343], [6.362, 4.077, 17.425], [10.308, 5.355, 15.985], [8.047, 0.235, 14.953], [7.324, 5.214, 17.218], [8.414, 2.808, 18.812], [2.557, 6.731, 17.622], [2.823, 1.37, 13.524], [2.317, 0.496, 14.669], [6.465, 6.501, 16.704], [5.076, 10.173, 19.395], [9.045, 8.192, 19.962], [6.867, 2.469, 21.016], [5.277, 7.279, 17.336], [6.126, 0.262, 15.594]]}, "structure_after_r2SCAN": {"cell_angstrom": [10.5, 10.5, 30.0], "elements": "O O O O O O Si Si O Si Si O Si Si O O O Si O O O O O Si O Si O O O O O O Si O O Si Si Si O Si O O O O Si O O O Si O O Si Si Si O Si O O O Si O Si O O O Si O O O Si O O O Hf O Hf O O Hf O O O O O Hf Hf O O O O O O Hf O Hf O O O O Hf O O O O O O Hf Hf Hf Hf O O Hf O O O Hf Hf O O O Hf O O O Hf Hf Hf O Hf O O O Hf Hf O O Hf O O O O O Hf O P O O O O O O P O O O O In In P O P O P O O O O P O", "tags": "01001011010111000000111110000110010111011001010100001110001000111111111121122112221212221211211211112221111212112222212221212222212112111211211111111111111111111111111111", "positions_angstrom": [[6.141, 8.973, 7.337], [9.498, 3.575, 12.915], [9.391, 1.949, 9.097], [10.166, 5.298, 6.291], [0.681, 7.638, 9.935], [6.963, 2.756, 8.449], [8.354, 3.2, 9.163], [0.296, 9.894, 12.922], [1.742, 6.793, 5.519], [4.479, 10.069, 10.589], [8.683, 5.002, 6.897], [8.49, 0.48, 11.084], [8.045, 3.552, 12.261], [4.995, 9.474, 15.376], [5.403, 3.307, 6.492], [3.148, 7.397, 7.696], [1.824, 9.548, 8.02], [3.17, 6.574, 6.291], [3.683, 3.306, 8.469], [4.172, 9.455, 9.086], [5.091, 8.763, 11.383], [7.2, 2.185, 12.614], [8.884, 6.762, 11.154], [3.759, 3.529, 10.085], [3.241, 0.144, 11.405], [0.199, 6.823, 6.041], [8.494, 9.266, 6.613], [4.538, 7.1, 5.562], [6.724, 8.22, 5.042], [2.926, 2.392, 10.76], [8.216, 4.567, 16.155], [7.877, 6.436, 6.675], [0.592, 8.653, 8.607], [1.45, 2.986, 12.474], [10.077, 9.801, 9.09], [9.022, 0.422, 9.544], [10.494, 7.079, 11.325], [5.954, 8.733, 12.72], [7.638, 0.006, 8.851], [7.454, 6.35, 11.782], [6.807, 10.145, 12.908], [3.407, 5.007, 6.542], [8.854, 4.558, 8.47], [0.561, 5.632, 11.894], [5.357, 8.448, 5.98], [7.375, 4.98, 12.661], [4.016, 9.436, 6.322], [0.881, 0.519, 11.904], [8.147, 7.855, 5.831], [7.968, 3.675, 6.211], [6.979, 1.038, 6.504], [7.304, 10.127, 7.324], [2.23, 1.499, 11.972], [5.244, 5.267, 10.002], [5.755, 0.653, 10.746], [4.506, 4.257, 7.458], [0.11, 7.644, 7.443], [5.345, 5.358, 8.372], [6.325, 6.26, 10.62], [3.329, 9.028, 7.77], [9.567, 7.525, 5.063], [6.842, 2.643, 6.839], [8.155, 3.597, 10.675], [9.591, 0.066, 13.708], [4.992, 8.644, 14.012], [7.033, 0.802, 11.738], [5.375, 3.677, 10.477], [1.533, 9.69, 14.09], [3.609, 5.195, 10.331], [0.512, 4.229, 12.845], [0.108, 8.376, 12.354], [0.799, 4.743, 14.35], [10.282, 3.287, 24.996], [3.123, 9.103, 19.664], [6.708, 7.41, 20.969], [10.281, 9.977, 23.471], [5.031, 8.859, 23.183], [6.879, 4.875, 21.254], [5.05, 6.242, 20.881], [5.03, 6.137, 22.984], [5.032, 3.608, 23.174], [6.779, 3.288, 24.993], [10.165, 2.355, 21.28], [8.531, 8.862, 23.178], [5.035, 0.958, 20.874], [6.781, 4.726, 23.464], [10.283, 6.093, 24.936], [10.279, 0.844, 24.948], [1.458, 2.83, 19.516], [1.53, 8.858, 23.179], [10.313, 5.499, 21.154], [3.194, 4.986, 21.331], [1.53, 7.385, 24.568], [3.242, 10.207, 21.358], [3.38, 3.544, 19.52], [8.532, 3.612, 23.182], [1.575, 1.053, 15.8], [1.187, 8.149, 20.13], [5.032, 2.27, 19.317], [6.926, 8.947, 19.644], [5.038, 0.886, 22.987], [8.531, 6.14, 22.981], [3.278, 8.533, 24.998], [8.363, -0.154, 19.484], [2.638, 7.94, 17.949], [3.522, 10.173, 15.521], [6.584, 3.531, 19.549], [1.531, 2.138, 24.572], [8.457, 6.204, 20.771], [5.03, 7.386, 24.57], [2.297, 5.643, 18.975], [10.026, 8.977, 17.42], [10.283, 4.724, 23.464], [3.281, 6.091, 24.94], [1.535, 6.135, 22.982], [10.279, 8.535, 24.995], [3.281, 9.972, 23.47], [10.251, 9.441, 19.356], [6.78, 6.094, 24.939], [6.781, 8.536, 24.996], [8.532, 0.892, 22.987], [1.409, 1.401, 20.955], [1.533, 3.605, 23.178], [1.5, 6.053, 16.641], [3.282, 3.285, 24.995], [3.282, 4.723, 23.465], [8.53, 7.39, 24.566], [5.032, 2.14, 24.569], [3.283, 0.843, 24.939], [8.601, 1.246, 20.952], [1.527, 0.885, 22.99], [10.303, 3.075, 17.185], [7.601, 8.404, 17.767], [6.781, 9.978, 23.472], [1.544, 1.893, 17.656], [10.348, -0.172, 21.255], [4.996, 4.837, 19.504], [8.531, 2.139, 24.573], [3.505, 7.505, 20.854], [8.42, 1.464, 16.535], [6.785, 0.845, 24.947], [3.079, 3.027, 17.608], [3.326, 2.218, 21.122], [1.653, 6.355, 20.888], [8.488, 8.565, 15.448], [9.213, 2.018, 17.668], [5.354, 7.34, 18.798], [4.998, 8.265, 16.532], [9.275, 6.7, 16.943], [10.186, 0.999, 18.328], [7.777, 5.288, 18.712], [6.994, 7.528, 12.787], [8.84, 8.152, 16.857], [3.965, 6.056, 17.116], [1.814, 0.16, 19.134], [6.724, 10.161, 21.381], [6.312, 3.786, 17.476], [10.22, 5.124, 15.936], [8.035, 0.049, 14.924], [7.264, 4.929, 17.247], [8.374, 2.541, 18.875], [2.484, 6.459, 17.655], [2.873, 1.259, 13.622], [2.358, 0.327, 14.711], [6.389, 6.199, 16.728], [5.018, 9.904, 19.44], [8.983, 7.92, 20.001], [6.817, 2.196, 21.072], [5.203, 7.004, 17.328], [6.142, 0.001, 15.655]]}, "run_times": ["melt and quench of 2 cells with the learned potential PET-MAD, 64 runs (170 atoms): 2,141 to 4,055 s each on 4 vCPUs (AMD EPYC, Intel Xeon).", "r²SCAN relaxation, 128 runs (170 atoms): 120 to 1,456 s each on 16 vCPUs (AMD EPYC, Intel Xeon).", "HSE06 single point, 4 runs (170 atoms): 403 to 1,291 s each on 16 vCPUs (AMD EPYC, Intel Xeon)."]}